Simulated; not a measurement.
{"formula": "SrYAl", "space_group": "Cmcm", "property": "optical response and colour of a metal", "method": {"name": "r²SCAN", "program": "dft", "known_error": "In our tests on 21 metals, its reflectance near 633 nm missed the measured one by 4 percentage points in the median, but by 19 to 28 in copper, TiN and AuAl₂, and in an earlier test by 38 in VN."}, "notes": ["The spectrum is that of independent particles, without local fields or spin–orbit coupling. The free electrons' damping isn't calculated, but taken as 0.1 eV. The transitions between bands are smeared by 0.1 eV, and their lifetimes, which would smooth peaks and dips, are left out.", "A reflectance is a flat surface's at normal incidence, and the colour is that of its mirror reflection in daylight. They and ε are means over polarisations. The film is free-standing and has that mean ε, and the sunlight is AM1.5G. The sphere is far smaller than the wavelength, and a value for a range is a mean over photon energy.", "These are the figures of the magnetic order that is given, and can change much with that order. The plasma energy and colour can be far off if the moments are false.", "The lowest plasmon is taken as the first energy at which ε₁ rises through zero with an ε₂ under 2, or under 5 if that zero is sharp. The strongest peak of energy loss can lie far higher. Over 8 eV ε₁ often grazes zero, so the plasmon can be many eV wide, and another zero could have counted. Its energy hasn't been tested against measurement.", "The remaining notes are on the crystal's structure and ground state.", "r²SCAN can give a metal moments that are too large, or that the real one lacks, and can choose the wrong order."], "caution": "The crystal's structure or ground state is in some doubt; see the notes after the results.", "structure": {"cell": {"a": 4.415, "b": 23.007, "c": 4.21}, "sites": [["Sr", "4c", 0, 0.1823, 0.25], ["Y", "4c", 0, 0.4364, 0.25], ["Al", "4c", 0, 0.0354, 0.25]], "relaxed_in": "r²SCAN", "starting_structure": "a calculated one from the Alexandria database"}, "values": {"unscreened_plasma_energy_of_free_electrons_eV": 2.69, "least_unscreened_plasma_energy_over_polarisations_eV": 1.23, "polarisation_of_plasmon_and_onset": "along c", "lowest_plasmon_eV": 10.6, "interband_onset_eV": null, "reflectance_percent": {"450 nm": 47, "550 nm": 53, "633 nm": 52, "650 nm": 51}, "permittivity_at_633_nm": {"ε1": -1.9, "ε2": 15}, "interband_ε2": {"0.5 eV": 23, "0.75 eV": 27, "1 eV": 22, "1.25 eV": 19, "1.5 eV": 15, "2 eV": 14, "3 eV": 5.8, "5 eV": 4.4}, "plasmonic_quality_−ε1/ε2_at_633_nm": 0.13, "colour_CIELAB": {"L*": 77, "a*": -2, "b*": 5, "C*": 5}, "sunlight_absorbed_by_an_opaque_piece_percent": 48, "daylight_through_a_10_nm_film_percent": 36, "width_of_hyperbolic_range_eV": 0.13, "absorption_of_a_small_sphere_in_water_um2_per_um3": {"400 to 700 nm": 31, "700 to 1350 nm": 7.9}, "mean_interband_ε2_from_800_to_2500_nm": 22}, "ground_state": {"method": "r²SCAN", "program": "dft", "energy_above_hull_meV_per_atom": 74, "magnetic_order": "ferromagnetic", "kind_of_order_is_decided_in_this_method": false}, "notes_on_the_results": {"notes": ["The free electrons' plasma energy is 2.69 eV (3.0 along a, 1.2 along b and 3.3 along c). The plasmon is given for light polarised along c, where the crystal conducts best. That polarisation's ε₁ first rises through zero at 3.62 eV, but with an ε₂ of 4.2 that is too damped to count as a plasmon. With such a loss a zero counts only if its width is under a fifth of its energy, and this one's width is 1.43 eV. The lowest zero that is sharp, or has little loss, is the plasmon at 10.60 eV.", "Up to 8 eV, the mean ε₂ of the transitions between bands has local peaks of 27 at 0.7 eV and 5.1 at 5.5 eV. For light polarised along c, the ε₂ of the transitions between bands is already over 1 at 0.3 eV, the lowest energy that is looked at, so no onset is given. A clear window, in which it stays under 1 just above the plasmon, is looked for only where the plasmon lies under 5 eV.", "The absorption of a small sphere of it in water has no strong, clear peak between 0.5 and 5 eV, but rises to 67 μm² per μm³ by 5 eV. The sphere's plasmon needs ε₁ near −3.5 and a small ε₂.", "From 0.35 eV to 0.48 eV the crystal is hyperbolic: ε₁ is negative for one polarisation and positive for another, and in both larger in size than ε₂. The loss matters least at 0.44 eV, where ε is −27 + 20i along a, 30 + 26i along b and −34 + 41i along c. Its lower end is set by the positive ε₁, and just beyond it ε is 26 + 26i along b. Its upper end is set by the negative ε₁, and just beyond it ε is −17 + 18i along a.", "The remaining notes are on the crystal's structure and ground state.", "The magnetic order is undecided, since the lowest states are too close to rank with confidence."]}, "run_times": {"this_property": ["r²SCAN single point with independent-particle optics (6 atoms, 480 k-points, 105 bands, k·p interpolation between the k-points, spin-polarised): 83 s on 16 vCPUs (AMD EPYC)."]}}